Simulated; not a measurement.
{"formula": "FeCO3", "space_group": "R-3c", "property": "how the gap and the moments change with volume and pressure", "method": {"name": "a calculation under pressure, starting from the crystal as relaxed in AM05", "program": "VASP 6.6.1", "run_in": "AM05", "as_run": ["VASP calculated the response to pressure, in AM05."], "in_general": "The crystal is held at 2% less and more volume, or 1% if its gap is narrow, with its shape and atoms relaxed, in the ground state's own method and magnetic order. The gap is that method's own, and not a hybrid's. No slope counts where the two sides differ widely, as when another band edge or spin state takes over. Our DFT code or VASP gives each cell's forces, stress, moments and levels. Our DFT code relaxes the atoms, and our own scripts do so for VASP, whose stress they correct for its cutoff. They also choose the cells and take differences.", "caveats": ["The ground state's runs didn't search the filling of the open d or f shell, so a state of lower energy, perhaps with a gap, may have been missed."]}, "structure": {"cell": {"a": 4.679, "c": 14.992}, "sites": [["Fe", "6b", 0, 0, 0], ["C", "6a", 0, 0, 0.25], ["O", "18e", 0.2762, 0, 0.25]], "relaxed_in": "AM05", "starting_structure": "a measured one from the Crystallography Open Database"}, "values": {"gap's_slope_with_the_logarithm_of_the_volume_in_eV": null, "gap's_slope_with_pressure_in_meV_per_GPa": null, "least_direct_gap's_slope_with_the_logarithm_of_the_volume_in_eV": null, "growth_of_the_moments_for_1%_more_volume_in_%": 0.0, "bulk_modulus_under_hydrostatic_pressure_in_GPa": 111}, "notes_on_the_results": {"notes": ["VASP calculated the response to pressure, in AM05.", "Under pressure: with 2% less and more volume (steps of 0.02 in ln V), and the shape and atoms relaxed, in the same magnetic order, the pressure changes by +2.31 and −2.12 GPa, which is a bulk modulus of 111 GPa. Each 1% of volume changes a by 0.18% and c by 0.63%.", "The integral of the spin density's size, which is 0.80 μB per atom, changes by 0.00% when squeezed and by 0.00% when stretched, so d ln m/d ln V is 0.00. The net moment doesn't change."]}, "run_times": {"this_calculation": ["The learned potential PET-OMat, finite-difference Hessian to precondition DFT's relaxation, 7 runs (10 atoms): 9 to 13 s each on 4 vCPUs (Intel Xeon), summing to 74 s.", "VASP, AM05 relaxation in a fixed cell, 7 runs (10 atoms, 11×11×11 k-mesh, spin-polarised): from 3.7 min (1 step) to 6.6 min (3 steps) on 16 vCPUs, summing to 36 min.", "Together these used 9.5 vCPU-hours."]}}